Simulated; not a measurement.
{"formula": "Sr3BiN", "space_group": "P6_3/mmc", "property": "dielectric response", "method": {"name": "r²SCAN perturbation theory for the field, and r²SCAN+rVV10 finite displacements for the vibrations, at 0 K", "program": "dft", "known_error": "In our tests against measurements, in r²SCAN, electronic permittivities of main-group and closed-shell compounds were typically 4% too high (65 crystals), and static ones from 20 to 40 were 16% off (20, mostly measured at room temperature)."}, "notes": ["In our tests on crystals that have gaps under 1.5 eV and no Pb or Bi, the electronic permittivity was up to 40% off.", "The indices and the reflectance, at normal incidence, hold well below the gap and above the vibrations, and the polarisability is by Clausius and Mossotti's relation. A single permittivity is a mean over directions, and the single index and the reflectance follow from the mean electronic permittivity. The principal indices are listed lowest first, and the birefringence is their spread.", "Tensors have x along a and y in the plane of a and b, and a Born tensor is that of the atom at its site's listed position, with a row for each direction of the field.", "The listed frequencies are harmonic, at Γ and transverse, with each degenerate set given once. Stability away from Γ wasn't calculated.", "The remaining notes are on the crystal's structure and ground state.", "Without spin–orbit coupling, the gap in r²SCAN+rVV10 of a compound of Pb, Bi or Po can be far wider than the real one, as it is in PbTe and Bi₂Te₃.", "With spin–orbit coupling a gap in r²SCAN+rVV10 is usually too narrow, so it needn't be nearer the real one than the gap without."], "caution": "Some of these results are doubtful; see the notes after them.", "structure": {"cell": {"a": 7.279, "c": 6.34}, "sites": [["Sr", "6h", 0.8455, 0.691, 0.25], ["Bi", "2c", "1/3", "2/3", 0.25], ["N", "2a", 0, 0, 0]], "relaxed_in": "r²SCAN+rVV10", "starting_structure": "a calculated one from the Alexandria database"}, "values": {"static_permittivity": 22.8, "electronic_permittivity": 9.14, "ionic_permittivity": 13.6, "refractive_index": 3.02, "principal_refractive_indices": [2.953, 2.953, 3.156], "birefringence": 0.203, "reflectance_below_the_gap": 0.253, "electronic_polarisability_Å3_per_formula_unit": 25.4, "static_permittivity_tensor": [[17.4, 0, 0], [0, 17.4, 0], [0, 0, 33.6]], "electronic_permittivity_tensor": [[8.72, 0, 0], [0, 8.72, 0], [0, 0, 9.96]], "born_charges_e": [{"site": "Sr", "mean": 2.42, "tensor": [[2.28, 0, 0], [0, 2.33, 0], [0, 0, 2.65]]}, {"site": "Bi", "mean": -3.09, "tensor": [[-3.02, 0, 0], [0, -3.02, 0], [0, 0, -3.24]]}, {"site": "N", "mean": -4.17, "tensor": [[-3.9, 0, 0], [0, -3.9, 0], [0, 0, -4.71]]}], "infrared_active_frequencies_cm-1": [48, 77, 139, 314, 395], "permittivity_that_each_adds": [5.86, 3.88, 0.16, 2.01, 1.73], "other_optical_frequencies_cm-1": [50, 50, 63, 84, 89, 102, 128, 146, 175, 180, 210, 300, 532], "highest_polar_longitudinal_frequency_cm-1": 451}, "ground_state": {"method": "r²SCAN+rVV10", "program": "dft", "energy_above_hull_meV_per_atom": 19, "magnetic_order": "none"}, "notes_on_the_results": {"notes": ["The least direct gap is only 0.77 eV in r²SCAN+rVV10, whose gaps are usually too narrow, and spin–orbit coupling is left out, so the electronic permittivity and the figures that follow from it may be far off.", "Of the 13.6 that the ions add to the mean permittivity, 5.86 comes from the vibration at 48 cm⁻¹ (kinetic energy 57% Bi and 42% Sr), 3.88 from that at 77 cm⁻¹ (56% Bi and 42% Sr) and 2.01 from that at 314 cm⁻¹ (96% N). The polar vibrations' mean frequency, weighted by what each adds and taken over inverse squares, is 65 cm⁻¹.", "The lowest optical vibration's kinetic energy is 57% Bi and 42% Sr, and the highest one's 99% N.", "The structure's symmetry forbids piezoelectricity.", "The remaining notes are on the crystal's structure and ground state.", "The crystal lies 19 meV per atom above another structure of this formula, one from the Materials Project in space group Pm-3m."]}, "run_times": {"this_property": ["r²SCAN+rVV10 finite-difference Γ-point phonons with their ground state (10 atoms, 150 k-points): 86 s on 16 vCPUs (Intel Xeon).", "r²SCAN DFPT permittivity and Born charges with their ground state (10 atoms, 150 k-points, further k-points of its own for the field's response): 84 s on 16 vCPUs (AMD EPYC).", "Together these used 45 vCPU-minutes."]}}